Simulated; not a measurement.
{"formula": "C8H12F6N3P", "space_group": "P-1", "property": "orbital make-up of the electronic states", "method": {"name": "r²SCAN+rVV10, with Löwdin's projections of the states", "program": "our DFT code", "known_error": "In our tests on 61 crystals, our DFT code and VASP agreed within 0.05 eV on a centre and 1 point on a share nine times in ten, but another choice of orbitals often changes a share by 10 to 60% of itself, and typically moves a centre by 0.1 eV, or by 0.3 for an early metal's d and 0.7 for a metal's p."}, "notes": ["Our DFT code projects the states on free atoms' orbitals, made orthogonal by Löwdin's method, and our own script averages over energy, so counts and shares are approximate.", "A shell's centre is the mean energy of the middle 80% of its filled states, over all its element's atoms, and its marks are the means around their 10% and 90% points. Its count includes its share of the bonds, so a formally empty shell has one too.", "What a shell has below the lowest energy that is counted, as in the 2s bands of N, O and F, is left out, so its count can be short.", "Energies are from the valence-band top, and states are counted down to −12 eV. A shell may have gaps between its marks, so its centre is a mean and needn't be a level. Weight in a distant band can pull a mark far out, and the centre too.", "The shares of the highest filled and the lowest empty state are means over any states that are degenerate with them. Those within 0.3 eV can differ, since a flatter band nearby can outweigh that state.", "The rest of the states lies in shells that aren't named, such as most elements' outer s, or in no orbital, as between the atoms.", "The remaining notes are on the crystal's structure and ground state.", "In a crystal of molecules, the gap in r²SCAN+rVV10 was typically 35 to 45% narrower than by G₀W₀ in our tests."], "structure": {"cell": {"a": 7.845, "b": 7.888, "c": 9.297, "alpha": 87.57, "beta": 86.11, "gamma": 76.19}, "sites": [["C", "2i", 0.0017, 0.2937, 0.1206], ["C", "2i", 0.1075, 0.7221, 0.7384], ["C", "2i", 0.1975, 0.2573, 0.1416], ["C", "2i", 0.2915, 0.6872, 0.768], ["C", "2i", 0.3004, 0.9995, 0.3026], ["C", "2i", 0.315, 0.9421, 0.0717], ["C", "2i", 0.3693, 0.7885, 0.1461], ["C", "2i", 0.4018, 0.7039, 0.4095], ["H", "2i", 0.0236, 0.7931, 0.9594], ["H", "2i", 0.0401, 0.573, 0.9218], ["H", "2i", 0.07, 0.8524, 0.6884], ["H", "2i", 0.0901, 0.6283, 0.6606], ["H", "2i", 0.2256, 0.3296, 0.2306], ["H", "2i", 0.2674, 0.2939, 0.0444], ["H", "2i", 0.2797, 0.068, 0.4025], ["H", "2i", 0.302, 0.9709, 0.9582], ["H", "2i", 0.3057, 0.624, 0.4213], ["H", "2i", 0.3988, 0.7772, 0.5064], ["H", "2i", 0.4148, 0.6562, 0.111], ["H", "2i", 0.4669, 0.3774, 0.6119], ["P", "2i", 0.1229, 0.2281, 0.6803], ["N", "2i", 0.2727, 0.0719, 0.1717], ["N", "2i", 0.3588, 0.8279, 0.2896], ["N", "2i", 0.4366, 0.6579, 0.7975], ["F", "2i", 0.0134, 0.1421, 0.575], ["F", "2i", 0.0512, 0.6231, 0.2775], ["F", "2i", 0.0742, 0.1045, 0.8127], ["F", "2i", 0.1735, 0.3492, 0.5469], ["F", "2i", 0.2342, 0.3127, 0.7857], ["F", "2i", 0.2987, 0.0774, 0.6388]], "relaxed_in": "r²SCAN+rVV10", "starting_structure": "a measured one from the Crystallography Open Database"}, "values": {"filled_shells": {"C 2p": {"electrons_per_atom": 2.8, "centre_eV": -4.51, "lower_mark_eV": -8.3, "upper_mark_eV": -1.0}, "H 1s": {"electrons_per_atom": 0.7, "centre_eV": -5.02, "lower_mark_eV": -9.0, "upper_mark_eV": -2.2}, "P 3p": {"electrons_per_atom": 0.8, "centre_eV": -7.41, "lower_mark_eV": -7.5, "upper_mark_eV": -7.2}, "N 2p": {"electrons_per_atom": 3.2, "centre_eV": -4.01, "lower_mark_eV": -9.0, "upper_mark_eV": -1.3}, "F 2p": {"electrons_per_atom": 5.6, "centre_eV": -4.29, "lower_mark_eV": -7.6, "upper_mark_eV": -2.3}}, "shares_within_0.3_eV_of_the_valence_band_top_percent": {"C 2p": 92, "N 2p": 5, "F 2p": 1, "H 1s": 1, "the rest": 1}, "shares_within_0.3_eV_of_the_conduction_band_bottom_percent": {"C 2p": 54, "N 2p": 34, "H 1s": 4, "the rest": 7}, "shares_of_the_highest_filled_state_percent": {"C 2p": 93, "N 2p": 4, "F 2p": 1, "H 1s": 1, "the rest": 1}, "shares_of_the_lowest_empty_state_percent": {"C 2p": 53, "N 2p": 34, "H 1s": 4, "the rest": 8}}, "ground_state": {"method": "r²SCAN+rVV10", "program": "our DFT code", "energy_above_hull_meV_per_atom": 169, "magnetic_order": "none"}, "notes_on_the_results": {"notes": ["The remaining notes are on the crystal's structure and ground state.", "Its volume ends 7% smaller than in the measured structure from which it began. The calculation leaves out thermal and zero-point expansion."]}, "run_times": {"this_property": ["Our DFT code, r²SCAN+rVV10 single point with density of states (60 atoms, 48 k-points, 384-point k-mesh for the density of states): 1.9 min on 16 vCPUs (AMD EPYC)."]}}